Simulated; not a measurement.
{"formula": "FrBi5S8", "space_group": "C2/m", "property": "orbital make-up of the electronic states", "method": {"name": "r²SCAN+rVV10, with Löwdin's projections of the states", "program": "our DFT code", "known_error": "In our tests on 61 crystals, our DFT code and VASP agreed within 0.05 eV on a centre and 1 point on a share nine times in ten, but another choice of orbitals often changes a share by 10 to 60% of itself, and typically moves a centre by 0.1 eV, or by 0.3 for an early metal's d and 0.7 for a metal's p."}, "notes": ["Our DFT code projects the states on free atoms' orbitals, made orthogonal by Löwdin's method, and our own script averages over energy, so counts and shares are approximate.", "A shell's centre is the mean energy of the middle 80% of its filled states, over all its element's atoms, and its marks are the means around their 10% and 90% points. Its count includes its share of the bonds, so a formally empty shell has one too.", "Energies are from the valence-band top, and states are counted down to −17 eV. A shell may have gaps between its marks, so its centre is a mean and needn't be a level. Weight in a distant band can pull a mark far out, and the centre too.", "The shares of the highest filled and the lowest empty state are means over any states that are degenerate with them. Those within 0.3 eV can differ, since a flatter band nearby can outweigh that state.", "The rest of the states lies in shells that aren't named, such as most elements' outer s, or in no orbital, as between the atoms. Most metals' empty p shells aren't projected on, so their neighbours' counts and shares take in part of that weight.", "These states are calculated without spin–orbit coupling, which would split Bi 6p.", "The remaining notes are on the crystal's structure and ground state.", "Nearly all the compounds of Fr from which the hull is built are copies of like elements' compounds, so a missing competing phase is likelier than usual.", "Without spin–orbit coupling, the gap in r²SCAN+rVV10 of a compound of Pb, Bi or Po can be far wider than the real one, as it is in PbTe and Bi₂Te₃.", "With spin–orbit coupling a gap in r²SCAN+rVV10 is usually too narrow, so it needn't be nearer the real one than the gap without."], "values": {"filled_shells": {"Bi 6s": {"electrons_per_atom": 2.0, "centre_eV": -9.93, "lower_mark_eV": -13.6, "upper_mark_eV": -2.5}, "Bi 6p": {"electrons_per_atom": 2.2, "centre_eV": null, "lower_mark_eV": null, "upper_mark_eV": -2.1}, "S 3p": {"electrons_per_atom": 4.7, "centre_eV": -2.21, "lower_mark_eV": -4.9, "upper_mark_eV": -0.6}}, "shares_within_0.3_eV_of_the_valence_band_top_percent": {"S 3p": 82, "Bi 6s": 15, "Bi 6p": 2, "the rest": 2}, "shares_within_0.3_eV_of_the_conduction_band_bottom_percent": {"Bi 6p": 67, "S 3p": 13, "Bi 6s": 1, "the rest": 20}, "shares_of_the_highest_filled_state_percent": {"S 3p": 82, "Bi 6s": 14, "Bi 6p": 2, "the rest": 1}, "shares_of_the_lowest_empty_state_percent": {"Bi 6p": 70, "S 3p": 8, "the rest": 22}}, "structure": {"cell": {"a": 20.58, "b": 4.047, "c": 9.946, "beta": 103.24}, "sites": [["Fr", "2a", 0, 0, 0], ["Bi", "2d", 0, 0.5, 0.5], ["Bi", "4i", 0.1566, 0, 0.4564], ["Bi", "4i", 0.2025, 0, 0.8431], ["S", "4i", 0.075, 0, 0.657], ["S", "4i", 0.2692, 0, 0.3472], ["S", "4i", 0.3334, 0, 0.0018], ["S", "4i", 0.4161, 0, 0.6905]], "relaxed_in": "r²SCAN+rVV10", "starting_structure": "a guess, made by putting other elements into another crystal's structure, with its cell estimated from like compounds, by learned potentials and a fit to DFT's volumes"}, "ground_state": {"method": "r²SCAN+rVV10", "program": "our DFT code", "energy_above_hull_meV_per_atom": 22, "magnetic_order": "none"}, "notes_on_the_results": {"notes": ["Part of Bi 6p lies far down, among the s bands, which pull its lower mark down to −12.4 eV, and can pull its centre too, which comes out at −4.41 eV, so neither is given as a value."]}, "run_times": {"this_property": ["Our DFT code, r²SCAN+rVV10 single point with density of states (14 atoms, 147 k-points, 1,176-point k-mesh for the density of states): 2.3 min on 16 vCPUs (Intel Xeon)."]}}